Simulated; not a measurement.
{"formula": "MoCo3Al2", "space_group": "P4/mmm", "property": "relaxed structure and formation energy", "method": {"name": "r²SCAN", "program": "dft", "known_error": "On magnetic metals in our tests, it missed measured formation enthalpies by 0.08 eV per atom and volumes by 2% on average. Its competing phases and elements may have used any of our builds. Put on one zero, their energies agreed within 0.13 meV per atom in nine of ten, but about one magnetic run in fifty ended in another state."}, "notes": ["A learned potential took the relaxation's first steps, and DFT finished it. No distortion of lower symmetry was looked for, except any that an order of spins or orbitals brings, so the crystal may be unstable against one.", "The hull is built from a list of measured and predicted phases of these elements, in the same method. Most of those were relaxed by a learned potential and then loosely by DFT, which in a few left the potential's cell as it was.", "In our tests the cohesive energies of 22 transition metals missed by 0.4 eV per atom on average, and a compound carries its elements' errors in proportion.", "The states at the Fermi level are averaged over about 0.1 eV.", "A label such as Co1 counts that element's sites, in the structure's order.", "The formation energy is relative to bcc Mo, ferromagnetic fcc Co (lower in r²SCAN than its usual form) and fcc Al.", "Our list of phases has no other structure of this formula, so none was compared.", "r²SCAN puts the magnetic metals Cr, Fe and Co too low in energy beside many of their compounds, so one that has been made can seem unstable, most of all where that element is among its competing phases. In our tests, the formation energies of CoSb, Co₂P, Zr₂Co, HfCo₂, FeGe, FeSi and Cr₃Si lay about 0.1 to 0.2 eV per atom above measured ones, but those of Pt's alloys with Cr or Fe (CrPt₃, FePt, FePt₃ and Fe₃Pt) lay about as far below.", "r²SCAN can give a metal moments that are too large, or that the real one lacks, and can choose the wrong order."], "values": {"formation_energy_eV_per_atom": -0.315, "energy_above_hull_meV_per_atom": 43, "cohesive_energy_eV_per_atom": 4.81, "band_gap_eV": 0.0, "states_at_fermi_level_per_eV_per_atom": 0.35, "unenhanced_sommerfeld_coefficient_mJ_per_K2_per_mol_of_atoms": 0.83, "density_g_per_cm3": 7.5, "volume_Å3_per_atom": 12.05, "magnetic_order": "antiferromagnetic", "kind_of_order_is_decided_in_this_method": true, "net_moment_μB_per_formula_unit": 0.0, "dimensions_of_bonding": 3, "is_polar": false, "nearest_neighbours_Å": {"Co–Al": 2.44, "Mo–Co": 2.61}, "neighbours": {"Mo": "8 Co at 2.61 Å and 4 Mo at 2.78 Å [cuboctahedron]", "Co1": "8 Al at 2.44 Å and 4 Co at 2.78 Å", "Co2": "4 Al at 2.48 Å, 4 Mo at 2.61 Å and 4 Co at 2.78 Å", "Al": "8 Co (4 at 2.44 and 4 at 2.48 Å) and 4 Al at 2.78 Å"}, "shortest_distances_of_other_pairs_Å": {"Mo–Al": 3.23}, "lowest_mixture_of_other_formulas": [{"formula": "CoAl", "space_group": "Pm-3m", "share_of_atoms": 0.667, "formation_energy_eV_per_atom": -0.537, "structure_is_from": "the Materials Project"}, {"formula": "Co", "share_of_atoms": 0.167}, {"formula": "Mo", "share_of_atoms": 0.167}], "energy_above_that_mixture_meV_per_atom": 43}, "structure": {"cell": {"a": 2.78, "c": 9.361}, "sites": [["Mo", "1a", 0, 0, 0], ["Co", "1d", 0.5, 0.5, 0.5], ["Co", "2h", 0.5, 0.5, 0.1833], ["Al", "2g", 0, 0, 0.3452]], "relaxed_in": "r²SCAN", "before_relaxation": {"source": "a calculated one from the Alexandria database", "space_group": "P4/mmm", "cell": {"a": 2.769, "c": 9.431}, "sites": [["Mo", "1a", 0, 0, 0], ["Co", "1d", 0.5, 0.5, 0.5], ["Co", "2h", 0.5, 0.5, 0.1852], ["Al", "2g", 0, 0, 0.3436]]}}, "run_times": {"relaxation_and_ground_state": ["The learned potential PET-OMat, first guess at the structure, which DFT may not use (6 atoms): 14 s on 4 vCPUs (AMD EPYC).", "r²SCAN single point, 24 runs: from 5 s (6 atoms, 588 k-points, light settings) to 31 s (12 atoms, 300 k-points, spin-polarised, light settings) on 4 vCPUs (AMD EPYC), summing to 6.1 min.", "r²SCAN single point, 6 runs (12 atoms, spin-polarised): from 11 s (400 k-points, light settings) to 19 s (624 k-points) on 16 vCPUs (AMD EPYC), summing to 85 s.", "r²SCAN relaxation, 2 runs (6 atoms, 512 k-points, spin-polarised, 6 steps): 28 to 31 s each on 4 vCPUs (AMD EPYC).", "r²SCAN relaxation, 9 runs: from 8 s (6 atoms, 1,296 k-points, 5 steps) to 35 s (12 atoms, 624 k-points, spin-polarised, 6 steps) on 16 vCPUs (AMD EPYC), summing to 3.2 min.", "r²SCAN single point with band energies (12 atoms, 784 k-points, bands at 157 k-points, spin-polarised): 24 s on 16 vCPUs (AMD EPYC).", "Together these used 1.8 vCPU-hours."]}}